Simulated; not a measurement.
{"formula": "CaPd6Al4", "space_group": "P-6m2", "property": "optical response and colour of a metal", "method": {"name": "r²SCAN", "program": "dft", "known_error": "In our tests on 21 metals, its reflectance near 633 nm missed the measured one by 4 percentage points in the median, but by 19 to 28 in copper, TiN and AuAl₂, and in an earlier test by 38 in VN."}, "notes": ["The spectrum is that of independent particles, without local fields or spin–orbit coupling. The free electrons' damping isn't calculated, but taken as 0.1 eV. The transitions between bands are smeared by 0.1 eV, and their lifetimes, which would smooth peaks and dips, are left out.", "A reflectance is a flat surface's at normal incidence, and the colour is that of its mirror reflection in daylight. They and ε are means over polarisations. The film is free-standing and has that mean ε, and the sunlight is AM1.5G. The sphere is far smaller than the wavelength, and a value for a range is a mean over photon energy.", "The lowest plasmon is taken as the first energy at which ε₁ rises through zero with an ε₂ under 2, or under 5 if that zero is sharp. The strongest peak of energy loss can lie far higher. Over 8 eV ε₁ often grazes zero, so the plasmon can be many eV wide, and another zero could have counted. Its energy hasn't been tested against measurement."], "structure": {"cell": {"a": 7.27, "c": 3.885}, "sites": [["Ca", "1a", 0, 0, 0], ["Pd", "3j", 0.5322, 0.4678, 0], ["Pd", "3k", 0.1988, 0.8012, 0.5], ["Al", "1c", "1/3", "2/3", 0], ["Al", "3k", 0.7977, 0.2023, 0.5]], "relaxed_in": "r²SCAN", "starting_structure": "a calculated one from the Alexandria database"}, "values": {"unscreened_plasma_energy_of_free_electrons_eV": 3.97, "polarisation_of_plasmon_and_onset": "none, as they are those of the mean ε", "lowest_plasmon_eV": 15.44, "interband_onset_eV": null, "reflectance_percent": {"450 nm": 48, "550 nm": 52, "633 nm": 59, "650 nm": 60}, "permittivity_at_633_nm": {"ε1": -6.1, "ε2": 14}, "interband_ε2": {"0.5 eV": 92, "0.75 eV": 55, "1 eV": 44, "1.25 eV": 25, "1.5 eV": 21, "2 eV": 14, "3 eV": 10, "5 eV": 5.5}, "plasmonic_quality_−ε1/ε2_at_633_nm": 0.43, "colour_CIELAB": {"L*": 78, "a*": 2, "b*": 4, "C*": 5}, "sunlight_absorbed_by_an_opaque_piece_percent": 38, "daylight_through_a_10_nm_film_percent": 32, "width_of_hyperbolic_range_eV": 0.0, "absorption_of_a_small_sphere_in_water_um2_per_um3": {"400 to 700 nm": 21, "700 to 1350 nm": 5.4}, "mean_interband_ε2_from_800_to_2500_nm": 43}, "ground_state": {"method": "r²SCAN", "program": "dft", "energy_above_hull_meV_per_atom": 15, "magnetic_order": "none"}, "notes_on_the_results": {"notes": ["The mean ε₁ first rises through zero at 7.21 eV, but with an ε₂ of 3.5 that is too damped to count as a plasmon. With such a loss a zero counts only if its width is under a fifth of its energy, and this one's width is more than that energy. The lowest zero that is sharp, or has little loss, is the plasmon at 15.44 eV.", "The mean ε₂ of the transitions between bands is already over 1 at 0.3 eV, the lowest energy that is looked at, so no onset is given. A clear window, in which it stays under 1 just above the plasmon, is looked for only where the plasmon lies under 5 eV.", "At 633 nm, depending on the polarisation, it reflects 60% across c and 55% along c, a contrast of 5 points.", "The absorption of a small sphere of it in water has no strong, clear peak between 0.5 and 5 eV, but rises to 75 μm² per μm³ by 5 eV. The sphere's plasmon needs ε₁ near −3.5 and a small ε₂.", "From 5.14 eV to 5.58 eV, ε₁ is negative for one polarisation and positive for another, and that is the widest of several such stretches. But to count as hyperbolic it has to be larger in size than ε₂ in both, and no such range is 0.05 eV wide. Within that stretch it comes nearest at 5.36 eV, where ε is −0.65 + 5.3i across c and 0.58 + 5.4i along c."]}, "run_times": {"this_property": ["r²SCAN single point with independent-particle optics (11 atoms, 396 k-points, 157 bands, k·p interpolation between the k-points): 1.9 min on 4 vCPUs (AMD EPYC)."]}}